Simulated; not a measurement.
{"molecule": "HfCp2(NH2)", "what": "How amidobis(cyclopentadienyl)hafnium ionises, takes up an electron and breaks into ions, in the gas", "formula": "C10H12HfN", "ligands": {"Cp": "cyclopentadienyl", "NH2": "amido"}, "about": "Each species is calculated as one molecule in vacuum, in its lowest form found. Molecules are chosen to fill series, and some have never been made.", "series": ["The ions of Hf(NH2)X2, in the gas", "The ions of HfCp2X, in the gas", "The ions of HfCpₙ(NH2), in the gas", "The ions of HfCp₃₋ₙ(NH2)ₙ, in the gas", "The ions of HfCp2(NH2)ₙ, in the gas", "Ions by the loss of X from Hf(NH2)X2, in the gas", "Ions by the loss of Cp from HfCp2X, in the gas", "Ions by the loss of Cp from HfCp2(NH2)ₙ, in the gas", "Ions by the loss of NH2 from Hf(NH2)X2, in the gas", "Ions by the loss of X from HfCp2X, in the gas", "Ions by the loss of NH2 from HfCpₙ(NH2), in the gas", "Ions by the loss of NH2 from HfCp₃₋ₙ(NH2)ₙ, in the gas"], "method": {"program": "PySCF 2.15.1, with density fitting. Our own code converges most of its orbitals, by direct minimisation, moves the atoms, and does some of its sums in a faster order.", "structures": "Relaxed in ωB97X-D3(BJ) and def2-TZVP (def2-SVP on C and H past 12 atoms), with core potentials beyond Kr, and with diffuse s and p functions for an anion. Differences of its forces gave the harmonic vibrations. Hirshfeld's charges and spins rest on spherical, spin-restricted Hartree–Fock atoms in their ground configurations, with fractional fillings.", "search": "A neutral's shapes, conformers and spins were searched with the learned potential OrbMol-v2, and then with DFT. Each ion was relaxed in its likely spins, first in def2-SVP, from the neutral's structure, from forms that the potential proposed and, with up to 8 atoms, from stretched and bent ones. It's the lowest form that any start reached, even if its bonds changed. Other isomers weren't searched for, and may lie lower.", "energies": "Differences of single points on those structures, with all electrons and scalar relativity (X2C), in x2c-TZVPPall with diffuse s, p and d functions (on H, x2c-TZVPall with a diffuse s). Each electronic state is the lowest found in ωB97X-D3(BJ), and the other methods start from it. Open shells are unrestricted, and so is a singlet where that was found to lower it. The main method is ωB97M-V, whose VV10 term is added after convergence, and B2GP-PLYP is a double hybrid. Each species has the spin that is lowest in ωB97M-V, unless all three other functionals put another lower. PBE0, and r²SCAN more so, tend to spread a hole or an extra electron too widely, which makes such ions too stable. An anion counts only if it holds its electron, in ωB97M-V and at its own structure, since the energy of one that doesn't depends on the basis.", "shared_terms": "Every method's value includes the same spin–orbit shift, from two-component X2C with Boettger's screening, in a split-valence basis, with 30% exact and 70% non-collinear Slater exchange, whose spin part is scaled where a transition metal's spin would otherwise change. In tests that scaling itself lowered a state by up to 0.14 eV (2% of an ionisation energy), and which states had it isn't recorded. The shift can also miss much of a degenerate level's lowering, which matters most in small radicals of heavy metals. Adiabatic values and thresholds are for 0 K, with the same unscaled zero-point energies. Vertical ones have none. An affinity is positive where the anion lies below the neutral.", "neutrals_whose_search_was_refined_in_PBE0-D3(BJ)_in_dft": ["HfCp2(NH2)", "Cp", "NH2"]}, "checks_against_measurements": ["On 24 measured vertical ionisation energies of transition metals' compounds (d⁰ and d¹⁰ halides and oxides, metallocenes and two carbonyls), ωB97M-V is off by a mean of 0.22 eV (2.3%), which passes the limit of 5% that was set beforehand, as do its trends. It had no case like this one, so this counts as unchecked.", "On 23 measured adiabatic ionisation energies of transition metals' compounds (small oxides, carbonyls, Cp compounds and three monofluorides), ωB97M-V is off by a mean of 0.22 eV (2.9%), which passes the limit of 5% that was set beforehand, as do its trends. It had no case like this one, so this counts as unchecked.", "On 16 measured thresholds of dissociative ionisation (of halomethanes, three hydrides and three carbonyls), ωB97M-V is off by a mean of 0.25 eV (2.1%), which passes the limit of 3% that was set beforehand, as do its trends. It had no case like this one, so this counts as unchecked.", "Vertical affinities and the other thresholds have no check of their own."], "check_of_the_search": "120 of these molecules, of up to 25 atoms, were drawn at random and calculated again from other starts, with twice the search. Of 63 main-group ones, 59 kept their ionisation energies and adiabatic affinity within 0.05 eV (about 0.5% of an ionisation energy), and in 1 a value changed by over 0.2 eV or only one search found the ion. Of 57 with a transition metal, 54 kept their ionisation energies and adiabatic affinity within 0.05 eV (about 0.5% of an ionisation energy), and in none a value changed by over 0.2 eV or only one search found the ion.", "check_in_a_second_code": "Psi4 1.11 repeated ωB97M-V's single points for 56 small molecules drawn at random, from its own first guess and with no search for the electronic state. Of 99 adiabatic ionisation energies and affinities, 88 agree within 0.02 eV (about 0.2% of an ionisation energy, or 1% of an affinity), and 9 differ by over 0.1 eV. In 8 of those Psi4's total energies are the higher, as they would be if it stopped in a higher state. The median difference is 0.3 meV. ", "doubts": ["Some of these results are doubtful; see the notes after them."], "ionisation": {"vertical_ionisation_energy": {"eV": {"ωB97M-V": 5.29, "PBE0-D3(BJ)": 5.34, "r²SCAN-D4": 5.43, "B2GP-PLYP-D3(BJ)": 5.27}, "agreement": "They agree on its sign, and span 0.16 eV (3% of ωB97M-V's).", "of_which_eV": {"spin–orbit": 0.0}}, "adiabatic_ionisation_energy": {"eV": {"ωB97M-V": 5.27, "PBE0-D3(BJ)": 5.3, "r²SCAN-D4": 5.4, "B2GP-PLYP-D3(BJ)": 5.26}, "agreement": "They agree on its sign, and span 0.14 eV (3% of ωB97M-V's).", "of_which_eV": {"zero-point": 0.05, "spin–orbit": 0.0}}, "the_ion's_relaxation_from_the_neutral's_structure_in_ωB97M-V_eV": -0.07, "the_orbital_that_is_emptied_in_ωB97M-V": {"percent_on": {"Hf 5d": 68, "Hf 6s": 14, "C 2p": 13}, "rms_radius_Å": 1.8, "without_that_electron_it_is_a": "singlet"}}, "attachment": {"notes": ["At the neutral's structure, HfCp2(NH2)⁻ isn't bound in these calculations, so no vertical affinity is given.", "The lowest form found of HfCp2(NH2)⁻ doesn't hold its electron in ωB97M-V."]}, "breaking": {"a_threshold_is": "The least energy that an electron has to bring, for two parts at rest in their lowest forms. An ion can appear later than that, since no barrier or rate of breaking is calculated, and attachment happens only at the molecule's resonances, which aren't calculated either. A negative threshold means that the step gives out energy. To break a bond into neutrals or an ion pair, an electron usually has to excite the molecule first, which can take several eV more than the energy given. Only the breaks that are listed were calculated, and another, such as one within a ligand or the loss of H2 or HX, may need less.", "breaks": [{"parts": [{"species": "HfCp(NH2)", "name": "amido(cyclopentadienyl)hafnium", "spins": {"HfCp(NH2)": "singlet", "HfCp(NH2)⁺": "doublet", "HfCp(NH2)⁻": "doublet"}, "in_ωB97M-V_eV": {"adiabatic ionisation energy": 6.01, "adiabatic electron affinity": 0.21}}, {"species": "Cp", "name": "cyclopentadienyl radical", "spins": {"Cp": "doublet", "Cp⁺": "triplet", "Cp⁻": "singlet"}, "in_ωB97M-V_eV": {"adiabatic ionisation energy": 8.32, "adiabatic electron affinity": 1.78}}], "thresholds": [{"bond dissociation energy at 0 K": "HfCp2(NH2) → HfCp(NH2) + Cp", "eV": {"ωB97M-V": 4.62, "PBE0-D3(BJ)": 4.66, "r²SCAN-D4": 4.66, "B2GP-PLYP-D3(BJ)": 4.86}, "agreement": "They agree on its sign, and span 0.24 eV (5% of ωB97M-V's).", "of_which_eV": {"zero-point": -0.24, "spin–orbit": -0.03}}, {"dissociative ionisation": "e⁻ + HfCp2(NH2) → HfCp(NH2)⁺ + Cp + 2 e⁻", "eV": {"ωB97M-V": 10.63, "PBE0-D3(BJ)": 10.5, "r²SCAN-D4": 10.5, "B2GP-PLYP-D3(BJ)": 10.75}, "agreement": "They agree on its sign, and span 0.25 eV (2% of ωB97M-V's).", "of_which_eV": {"zero-point": -0.19, "spin–orbit": 0.01}, "dissociation_energy_of_HfCp2(NH2)⁺_into_these_in_ωB97M-V_eV": 5.37}, {"dissociative ionisation": "e⁻ + HfCp2(NH2) → HfCp(NH2) + Cp⁺ + 2 e⁻", "eV": {"ωB97M-V": 12.94, "PBE0-D3(BJ)": 12.91, "r²SCAN-D4": 12.86, "B2GP-PLYP-D3(BJ)": 13.04}, "agreement": "They agree on its sign, and span 0.18 eV (1% of ωB97M-V's).", "of_which_eV": {"zero-point": -0.16, "spin–orbit": -0.03}, "dissociation_energy_of_HfCp2(NH2)⁺_into_these_in_ωB97M-V_eV": 7.67}, {"dissociative attachment": "e⁻ + HfCp2(NH2) → HfCp(NH2)⁻ + Cp", "eV": {"ωB97M-V": 4.41, "PBE0-D3(BJ)": 4.36, "r²SCAN-D4": 4.31, "B2GP-PLYP-D3(BJ)": 4.58}, "agreement": "They agree on its sign, and span 0.27 eV (6% of ωB97M-V's).", "of_which_eV": {"zero-point": -0.3, "spin–orbit": 0.01}}, {"dissociative attachment": "e⁻ + HfCp2(NH2) → HfCp(NH2) + Cp⁻", "eV": {"ωB97M-V": 2.84, "PBE0-D3(BJ)": 2.93, "r²SCAN-D4": 2.97, "B2GP-PLYP-D3(BJ)": 3.02}, "agreement": "They agree on its sign, and span 0.18 eV (6% of ωB97M-V's).", "of_which_eV": {"zero-point": -0.24, "spin–orbit": -0.03}}, {"ion pair": "e⁻ + HfCp2(NH2) → HfCp(NH2)⁺ + Cp⁻ + e⁻", "eV": {"ωB97M-V": 8.85, "PBE0-D3(BJ)": 8.77, "r²SCAN-D4": 8.81, "B2GP-PLYP-D3(BJ)": 8.91}, "agreement": "They agree on its sign, and span 0.14 eV (2% of ωB97M-V's).", "of_which_eV": {"zero-point": -0.19, "spin–orbit": 0.01}}]}, {"parts": [{"species": "HfCp2", "name": "bis(cyclopentadienyl)hafnium", "spins": {"HfCp2": "triplet", "HfCp2⁺": "doublet", "HfCp2⁻": "quartet"}, "in_ωB97M-V_eV": {"adiabatic ionisation energy": 5.23, "adiabatic electron affinity": 0.09}}, {"species": "NH2", "name": "amino radical", "spins": {"NH2": "doublet", "NH2⁺": "triplet", "NH2⁻": "singlet"}, "in_ωB97M-V_eV": {"adiabatic ionisation energy": 11.11, "adiabatic electron affinity": 0.67}}], "thresholds": [{"bond dissociation energy at 0 K": "HfCp2(NH2) → HfCp2 + NH2", "eV": {"ωB97M-V": 4.63, "PBE0-D3(BJ)": 4.43, "r²SCAN-D4": 4.42, "B2GP-PLYP-D3(BJ)": 4.61}, "agreement": "They agree on its sign, and span 0.21 eV (5% of ωB97M-V's).", "of_which_eV": {"zero-point": -0.21, "spin–orbit": -0.04}}, {"dissociative ionisation": "e⁻ + HfCp2(NH2) → HfCp2⁺ + NH2 + 2 e⁻", "eV": {"ωB97M-V": 9.86, "PBE0-D3(BJ)": 9.74, "r²SCAN-D4": 9.82, "B2GP-PLYP-D3(BJ)": 9.9}, "agreement": "They agree on its sign, and span 0.16 eV (2% of ωB97M-V's).", "of_which_eV": {"zero-point": -0.17, "spin–orbit": -0.02}, "dissociation_energy_of_HfCp2(NH2)⁺_into_these_in_ωB97M-V_eV": 4.59}, {"dissociative ionisation": "e⁻ + HfCp2(NH2) → HfCp2 + NH2⁺ + 2 e⁻", "eV": {"ωB97M-V": 15.74, "PBE0-D3(BJ)": 15.52, "r²SCAN-D4": 15.51, "B2GP-PLYP-D3(BJ)": 15.69}, "agreement": "They agree on its sign, and span 0.23 eV (1% of ωB97M-V's).", "of_which_eV": {"zero-point": -0.27, "spin–orbit": -0.04}, "dissociation_energy_of_HfCp2(NH2)⁺_into_these_in_ωB97M-V_eV": 10.47}, {"dissociative attachment": "e⁻ + HfCp2(NH2) → HfCp2⁻ + NH2", "eV": {"ωB97M-V": 4.54, "PBE0-D3(BJ)": 4.13, "r²SCAN-D4": 4.05, "B2GP-PLYP-D3(BJ)": 4.42}, "agreement": "They agree on its sign, and span 0.49 eV (11% of ωB97M-V's).", "of_which_eV": {"zero-point": -0.27, "spin–orbit": 0.0}}, {"dissociative attachment": "e⁻ + HfCp2(NH2) → HfCp2 + NH2⁻", "eV": {"ωB97M-V": 3.96, "PBE0-D3(BJ)": 3.89, "r²SCAN-D4": 3.89, "B2GP-PLYP-D3(BJ)": 3.97}, "agreement": "They agree on its sign, and span 0.08 eV (2% of ωB97M-V's).", "of_which_eV": {"zero-point": -0.22, "spin–orbit": -0.04}}, {"ion pair": "e⁻ + HfCp2(NH2) → HfCp2⁺ + NH2⁻ + e⁻", "eV": {"ωB97M-V": 9.19, "PBE0-D3(BJ)": 9.2, "r²SCAN-D4": 9.28, "B2GP-PLYP-D3(BJ)": 9.26}, "agreement": "They agree on its sign, and span 0.09 eV (1% of ωB97M-V's).", "of_which_eV": {"zero-point": -0.18, "spin–orbit": -0.02}}]}], "notes": ["In ωB97M-V the lowest dissociative ionisation here is e⁻ + HfCp2(NH2) → HfCp2⁺ + NH2 + 2 e⁻, at 9.86 eV. It's the lowest in the other methods too.", "In ωB97M-V the lowest dissociative attachment here is e⁻ + HfCp2(NH2) → HfCp(NH2) + Cp⁻, at 2.84 eV. It's the lowest in the other methods too."]}, "structures": [{"species": "HfCp2(NH2)", "spin": "doublet", "⟨S²⟩_in_ωB97M-V": 0.75, "in_ωB97X-D3(BJ)": {"parts": [{"part": "Hf", "count": 1, "Hirshfeld_charge_e": 0.39, "Hirshfeld_spin": 0.72}, {"part": "Cp", "count": 2, "distances_Å": {"Hf–C": [2.467, 2.471, 2.472, 2.505, 2.506]}, "Hirshfeld_charge_e": -0.09, "Hirshfeld_spin": 0.14}, {"part": "NH2", "count": 1, "distances_Å": {"Hf–N": 2.066}, "Hirshfeld_charge_e": -0.22, "Hirshfeld_spin": 0.01}], "angles_degrees": {"Cp–Hf–Cp": [140], "Cp–Hf–N": [110]}, "zero_point_energy_eV": 5.304, "atoms_Å": "Hf 0.000 0.000 0.000; C 1.510 1.722 -0.929; C 2.263 1.072 0.088; C 1.650 1.333 1.333; C 0.507 2.150 1.108; C 0.440 2.410 -0.290; H 1.750 1.743 -1.992; H 3.141 0.446 -0.076; H 1.972 0.945 2.299; H -0.152 2.556 1.874; H -0.302 3.034 -0.787; C -2.469 0.053 0.083; C -2.125 -1.326 0.032; C -1.512 -1.588 -1.212; C -1.466 -0.375 -1.954; C -2.083 0.633 -1.159; H -2.993 0.555 0.896; H -2.277 -2.047 0.836; H -1.107 -2.546 -1.539; H -1.090 -0.257 -2.970; H -2.240 1.669 -1.454; N 0.904 -1.677 0.800; H 1.805 -1.706 1.257; H 0.523 -2.613 0.804"}}, {"species": "HfCp2(NH2)⁺", "spin": "singlet", "spins_relaxed": ["singlet", "triplet"], "starts_relaxed": {"by the learned potential": 58, "by DFT": 6}, "in_ωB97X-D3(BJ)": {"parts": [{"part": "Hf", "count": 1, "Hirshfeld_charge_e": 0.72}, {"part": "Cp", "count": 2, "distances_Å": {"Hf–C": [2.458, 2.458, 2.463, 2.463, 2.48]}, "Hirshfeld_charge_e": 0.2}, {"part": "NH2", "count": 1, "distances_Å": {"Hf–N": 2.017}, "Hirshfeld_charge_e": -0.1}], "angles_degrees": {"Cp–Hf–Cp": [139], "Cp–Hf–N": [110]}, "zero_point_energy_eV": 5.359, "atoms_Å": "Hf 0.000 0.000 0.000; C 1.495 1.723 -0.916; C 2.233 1.036 0.091; C 1.614 1.292 1.339; C 0.490 2.138 1.108; C 0.437 2.425 -0.282; H 1.732 1.749 -1.982; H 3.123 0.426 -0.073; H 1.941 0.916 2.309; H -0.180 2.538 1.871; H -0.289 3.071 -0.774; C -2.455 0.078 0.079; C -2.091 -1.300 0.063; C -1.477 -1.577 -1.183; C -1.460 -0.370 -1.943; C -2.089 0.642 -1.172; H -2.971 0.596 0.889; H -2.262 -2.015 0.869; H -1.091 -2.543 -1.511; H -1.078 -0.257 -2.959; H -2.262 1.671 -1.485; N 0.879 -1.638 0.783; H 1.784 -1.671 1.235; H 0.496 -2.575 0.795"}}], "notes_on_the_results": {"doubts": ["In ωB97M-V, HfCp(NH2) is a mixture of spins (⟨S²⟩ is 0.29, against 0.00 for a pure singlet), and no energy is corrected for that.", "In the reference determinant of B2GP-PLYP-D3(BJ), HfCp(NH2)⁻ is a mixture of spins (⟨S²⟩ is 1.03, against 0.75 for a pure doublet), which makes B2GP-PLYP-D3(BJ) less sure.", "The singlet of HfCp2 lies too close to its triplet to be sure of its spin."]}, "run_times": ["ωB97X-D3(BJ) relaxations of a neutral species, with its vibrations, and its single points in four functionals and with spin–orbit coupling, and its ions at that structure, its Hartree–Fock orbitals and its dipole in small fields, in PySCF, 2 runs (21 to 24 atoms): 2,929 to 3,549 s each on 16 vCPUs (AMD EPYC, Intel Xeon).", "search over the ions' shapes, conformers and spins, with the learned potential OrbMol-v2, 5 runs (3 to 24 atoms): 16 to 529 s each on 4 vCPUs (AMD EPYC).", "ωB97X-D3(BJ) relaxations of a cation, with its vibrations, and its single points in four functionals and with spin–orbit coupling, in PySCF, 2 runs (21 to 24 atoms): 1,810 to 2,485 s each on 16 vCPUs (AMD EPYC, Intel Xeon).", "ωB97X-D3(BJ) relaxations of an anion, in PySCF (24 atoms): 3,087 s on 16 vCPUs (AMD EPYC).", "search over shapes, conformers and spins, with the learned potential OrbMol-v2, 2 runs (14 to 21 atoms): 51 to 231 s each on 4 vCPUs (AMD EPYC, Intel Xeon).", "ωB97X-D3(BJ) relaxations of a neutral species, with its vibrations, and its single points in four functionals and with spin–orbit coupling, and its ions at that structure, its Hartree–Fock orbitals and its dipole in small fields, in PySCF (14 atoms): 1,174 s on 8 vCPUs (AMD EPYC).", "ωB97X-D3(BJ) relaxations of a cation, with its vibrations, and its single points in four functionals and with spin–orbit coupling, in PySCF (14 atoms): 1,066 s on 8 vCPUs (AMD EPYC).", "ωB97X-D3(BJ) relaxations of an anion, with its vibrations, and its single points in four functionals and with spin–orbit coupling, in PySCF (14 atoms): 2,141 s on 8 vCPUs (AMD EPYC).", "ωB97X-D3(BJ) relaxations of a neutral species, with its vibrations, and its single points in four functionals and with spin–orbit coupling, and its ions at that structure, its Hartree–Fock orbitals and its dipole in small fields, in PySCF, 2 runs (3 to 10 atoms): 36 to 519 s each on 4 vCPUs (AMD EPYC).", "ωB97X-D3(BJ) relaxations of a cation, with its vibrations, and its single points in four functionals and with spin–orbit coupling, in PySCF, 2 runs (3 to 10 atoms): 22 to 537 s each on 4 vCPUs (AMD EPYC).", "ωB97X-D3(BJ) relaxations of an anion, with its vibrations, and its single points in four functionals and with spin–orbit coupling, in PySCF, 2 runs (3 to 10 atoms): 26 to 441 s each on 4 vCPUs (AMD EPYC).", "ωB97X-D3(BJ) relaxations of an anion, with its vibrations, and its single points in four functionals and with spin–orbit coupling, in PySCF (21 atoms): 3,196 s on 16 vCPUs (AMD EPYC)."]}